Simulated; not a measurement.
{"formula": "Rh3Bi14", "space_group": "Fddd", "property": "electric field gradients and quadrupole couplings", "method": {"name": "r²SCAN+rVV10", "program": "dft", "known_error": "In our tests on 74 crystals, 83 quadrupole couplings of various elements lay typically 10% from the measured ones, and within 25% four times in five, though small ones can be far off."}, "notes": ["The gradients are for atoms at rest. Vzz is the tensor's principal value of largest size. A coupling is the size of eQVzz/h, for the isotope's tabulated quadrupole moment Q (Stone, IAEA, INDC(NDS)-0833, 2021, and for Bi arXiv:2503.19488). A site's number counts its element's sites in the structure's order. The gradients are calculated with harder PAW data than usual, which can change the gradients at elements other than Bi by about a tenth.", "Spin–orbit coupling is left out, which can move the gradients at and beside Bi. In our tests it moved some heavy elements' by next to nothing, and Bi's in Bi₂Se₃ by over half."], "caution": "Some of these results are doubtful; see the notes after them.", "structure": {"origin_choice": 2, "cell": {"a": 6.863, "b": 17.493, "c": 31.821}, "sites": [["Rh", "8a", 0.125, 0.125, 0.125], ["Rh", "16c", 0, 0, 0], ["Bi", "16f", 0.125, 0.4038, 0.125], ["Bi", "32h", 0.0061, 0.256, 0.4279], ["Bi", "32h", 0.0717, 0.3163, 0.9277], ["Bi", "32h", 0.0903, 0.3435, 0.5162]], "relaxed_in": "r²SCAN+rVV10", "starting_structure": "a calculated one from the Materials Project"}, "values": {"sites": {"Rh1": {"Vzz_1e21_V_per_m2": -2.26, "asymmetry": 0.22}, "Rh2": {"Vzz_1e21_V_per_m2": -1.96, "asymmetry": 0.34}, "Bi1": {"Vzz_1e21_V_per_m2": 22.5, "asymmetry": 0.25, "Vzz_axis": "at 61° to its shortest bond (to Bi)", "isotope": "209Bi", "quadrupole_coupling_size_MHz": 230, "highest_NQR_line_MHz": 38.1}, "Bi2": {"Vzz_1e21_V_per_m2": 20.4, "asymmetry": 0.54, "Vzz_axis": "at 87° to its shortest bond (to Rh)", "isotope": "209Bi", "quadrupole_coupling_size_MHz": 208, "highest_NQR_line_MHz": 33.9}, "Bi3": {"Vzz_1e21_V_per_m2": 26.5, "asymmetry": 0.46, "Vzz_axis": "at 88° to its shortest bond (to Rh)", "isotope": "209Bi", "quadrupole_coupling_size_MHz": 270, "highest_NQR_line_MHz": 44.2}, "Bi4": {"Vzz_1e21_V_per_m2": 21.8, "asymmetry": 0.37, "Vzz_axis": "at 85° to its shortest bond (to Rh)", "isotope": "209Bi", "quadrupole_coupling_size_MHz": 222, "highest_NQR_line_MHz": 36.6}}}, "ground_state": {"method": "r²SCAN+rVV10", "program": "dft", "energy_above_hull_meV_per_atom": 29, "magnetic_order": "none"}, "notes_on_the_results": {"notes": ["At Bi1, a coarser mesh of k-points changes the gradient by 7%.", "By Löwdin's projections, Bi1's p orbital along the axis of Vzz holds 0.98 electrons, and the two across it 1.09 each on average; Bi3's p orbital along the axis of Vzz holds 0.96 electrons, and the two across it 1.05 each on average; Bi4's p orbital along the axis of Vzz holds 0.97 electrons, and the two across it 1.05 each on average. These counts move charge from anions to cations, so they compare only between sites with like neighbours, and to about 0.03 electron. In our tests an imbalance of under 0.2 electron followed the gradient poorly.", "At Rh1 and Rh2, a coarser mesh of k-points may change the gradient by up to a quarter, or by 0.04 × 10²¹ V/m² where it is small."]}, "run_times": {"this_property": ["r²SCAN+rVV10 single point with electric field gradients, 2 runs (34 atoms, 800 eV cutoff): 2.8 min (81 k-points) and 5.6 min (162 k-points) on 16 vCPUs (AMD EPYC).", "r²SCAN+rVV10 single point (34 atoms, 160 k-points): 2.1 min on 16 vCPUs (AMD EPYC).", "Together these used 2.8 vCPU-hours."]}}